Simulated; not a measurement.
{"subject": "A step of wet etching: the Si–N bond of Si(NH₂)₃–N(SiH₃)₂, attacked in water by NH₂O⁻, with 3 further water molecules", "context": "The cluster is a free molecule that stands for one site of silicon nitride, with no lattice to hold it. The etchant is met in alkalis with hydroxylamine. Clusters and etchants are crossed systematically, so this needn't be a workable etch, and one step's rate isn't a film's etch rate.", "cluster_smiles": "N[Si:1](N)(N)[N:2]([SiH3])[SiH3]", "etchant_smiles": "[O-:3]N", "numbered_atoms": "1 is the centre, 2 leaves it, and 3 or an atom like it attacks. Protons on N, O, S and halogens are free to move, so the names are of the starting forms.", "total_charge": -1, "method": {"search": "A learned potential (OrbMol-v2), with a correction for the solvent that we fitted to DFT, searched at random for the complexes, intermediates and saddles, with protons passing directly or by way of the other molecules. It kept only paths on which the named etchant breaks the named bond, though a water may bind the centre too, and which leave the cluster's other bonds whole. So an attack by another of the molecules, on another bond or on a capping group may be faster. Most of that search ran on a quicker network that we taught to copy the potential, which then refined the lowest. All structures are closed shells, so no path by way of radicals, or of the solid's own electrons and holes, was searched.", "structures_and_vibrations": "B3LYP-D4 in PySCF, in a C-PCM continuum of water with SMD's radii (but at least 2 Å for metals), then converged the lowest candidates, followed each saddle downhill to both its ends by relaxations in short steps, and gave the vibrations, by differences of its forces. Its basis is def2-SVP on H to F, and def2-TZVP on heavier atoms without the main groups' f functions, with diffuse functions on N, chalcogens and halogens. Every structure, vibration and energy here is from DFT or beyond. ", "energies": "Final energies are single points by PySCF, in the def2-TZVPD basis with density fitting, in SMD's continuum of water at 25 °C, with SMD18's radii for Br and I and at least 2 Å for each metal. Elements past Kr have def2's scalar-relativistic core potentials, and there is no other relativity, no spin–orbit coupling and no counterpoise correction. The second continuum is C-PCM, with 1.2 times the van der Waals radii (1.32 Å for H, and at least 2.4 Å for metals) and no surface tensions. The values in a vacuum are on the same structures. There most ions with two or more negative charges don't bind their last electrons, which only the basis holds in. CCSD(T) is a composite estimate of its basis limit in a vacuum, with ωB97M-V's solvation energy added: Hartree–Fock in quadruple zeta, MP2's correlation extrapolated from triple and quadruple zeta (both by PySCF), and Psi4's DLPNO-CCSD(T) less its local MP2 in triple zeta, with its normal cut-offs, but for a tight one on pairs and looser ones on triples. The bases are jun-cc-pV(n+d)Z for H, B to F and Al to Cl, cc-pwCVnZ for the d block, and aug-cc-pwCVnZ less its highest diffuse shell for the heavier p block, with core potentials from Cu on. The d block's outer cores and the heavier p block's d shells are correlated, and other cores are frozen. On 14 small reactions of ours, the local approximation was 0.014 eV (0.6% of their mean size) from canonical CCSD(T) on average, and at most 0.04 eV (3%), and bound every complex a little too weakly.", "charges_and_bond_orders": "Charges, Wiberg's bond orders (both in intrinsic atomic orbitals) and frontier levels are ωB97M-V's in SMD. Atoms are numbered by their lines in that point's own structure, and angles are in degrees.", "free_energies": "A free energy adds to each method's energy the zero-point and thermal terms of a rigid rotor and harmonic oscillator, with Grimme's free-rotor entropy for soft modes, at 1 mol/L. Each state is the lowest arrangement that was found for it, with no symmetry number or entropy of conformers, so values are for one bond. Changes of conformer and of hydrogen bonds, the moves of protons away from an intermediate's centre or within the reactants' and products' complexes, and a metal's uptake of water are all taken to be fast.", "barriers_and_rates": "The barrier is the largest rise in free energy along the path, from the separate reactants, their complex, or any intermediate that is reached before that rise's top. B3LYP-D4, with estimated thermal terms, judges which minima off the path are so reached. But where such a minimum seemed deep enough to raise the barrier, and its way in lay within about 30 kJ/mol of that top, ωB97M-V at 25 °C settles it for all methods. Every method's barrier is along the path that is lowest by ωB97M-V, which needn't be its own lowest. Rates are Eyring's, with no tunnelling or recrossing. The continuum is that of pure water at 25 °C at every temperature, which is a rough stand-in for a hot or concentrated bath, and its own entropy is counted in the energy. Bringing molecules together costs a gas's entropy here, so a barrier from the separate reactants probably grows too fast with temperature, by roughly 15 kJ/mol in 100 K, and these rates give no reliable activation energy."}, "known_errors": "These calculations missed their check against measurements, in every method. On 31 measured rates of molecules in water, ωB97M-V's barriers are 13 kJ/mol (17%) off on average, which is over a hundredfold in rate. It orders 49 of 53 clearly different pairs of molecules' rates rightly, but its differences are about as far off as the measured ones are large. Against 19 etch rates of Si, Ge and their compounds, each taken as one site's barrier, it's 27 kJ/mol (30%) off, and orders only 16 of 21 clear pairs rightly, so it doesn't predict selectivities. Its 22 activation energies are 30 kJ/mol (51%) too low on average. No molecule tested an oxidation, fluoride's attack on Si, or any bond of Si or Ge but Si–O, and nothing tested HfO₂, ZrO₂, a low-k film or any III–V compound but AlN. For Si–N bonds, ωB97M-V's barriers are 38 kJ/mol (40%) too low on average against six etch rates of silicon nitride, and they wrongly make it faster than silica in dilute HF. In our own tests, three new searches in place of the one, with an earlier and less thorough way of following them up, moved 102 barriers by 4 kJ/mol (6%) on average, 13 of them by over 10, and by at most 26. Converging and vibrating the structures again in a triple-zeta basis on every atom moved 21 smaller cases' barriers by 1.2 kJ/mol (1.4%) on average, and by at most 4. The forces leave out the grid's response. Adding it, on a finer grid, moved 34 structures' free energies by 0.3 kJ/mol on average (0.4% of a typical barrier), and by at most 3.", "separate_reactants": {"about": "The zero of every level is the cluster alone at 1 mol/L, and the etchant together with its waters at 1 mol/L, each in the continuum. The etchant's waters are arranged as in a further search, for forms with fewer hydrogen bonds, whose softer vibrations lower the free energy. ", "cluster": {"centre": "Si2", "centre's_charge": 1.73, "centre's_neighbours": [{"atoms": "Si2–N5", "group": "N(Si)(Si), which leaves", "length_ang": 1.753, "bond_order": 0.69, "charge": -1.33, "hydrogen_bonds_accepted": 0}, {"atoms": "Si2–N1", "group": "NH₂", "length_ang": 1.714, "bond_order": 0.82, "charge": -1.05, "hydrogen_bonds_accepted": 0, "angle_from_the_leaving_atom": 118}, {"atoms": "Si2–N3", "group": "NH₂", "length_ang": 1.719, "bond_order": 0.8, "charge": -1.04, "hydrogen_bonds_accepted": 0, "angle_from_the_leaving_atom": 104}, {"atoms": "Si2–N4", "group": "NH₂", "length_ang": 1.718, "bond_order": 0.8, "charge": -1.04, "hydrogen_bonds_accepted": 0, "angle_from_the_leaving_atom": 104}], "highest_filled_eV": -9.353, "lowest_empty_eV": 0.843}, "etchant_with_its_waters": {"molecules": "H₂NO⁻ + 3 H₂O", "highest_filled_eV": -8.154, "imaginary_modes_counted_as_real_per_cm": ["20i"]}}, "mechanism": "associative: the centre takes a new group, and the bond breaks afterwards", "lowest_path_found": [{"point": "the reactants' complex", "molecules": "Si₃H₁₂N₄ + H₂NO⁻ + 3 H₂O", "free_energy_at_25_C_kJ_per_mol": {"ωB97M-V": 30.7, "PBE0-D3(BJ)": 22.4, "r²SCAN-D4": 22.8, "LC-ωPBE-D3(BJ)": 30.5, "ωB97M-V in C-PCM": 40.3}, "energy_without_thermal_terms_by_ωB97M-V_kJ_per_mol": -38.7, "centre": "Si2", "centre's_charge": 1.74, "centre's_neighbours": [{"atoms": "Si2–N5", "group": "N(Si)(Si), which leaves", "length_ang": 1.753, "bond_order": 0.7, "charge": -1.33, "hydrogen_bonds_accepted": 0}, {"atoms": "Si2–N1", "group": "NH₂", "length_ang": 1.732, "bond_order": 0.76, "charge": -1.02, "hydrogen_bonds_accepted": 1, "angle_from_the_leaving_atom": 110}, {"atoms": "Si2–N3", "group": "NH₂", "length_ang": 1.73, "bond_order": 0.78, "charge": -1.02, "hydrogen_bonds_accepted": 1, "angle_from_the_leaving_atom": 115}, {"atoms": "Si2–N4", "group": "NH₂", "length_ang": 1.699, "bond_order": 0.86, "charge": -1.05, "hydrogen_bonds_accepted": 0, "angle_from_the_leaving_atom": 105}]}, {"point": "held point 1", "what": "No clearly lower saddle was found for this part, in which Si2–O8 forms. So B3LYP-D4 held that bond at a series of lengths, and relaxed each structure from its neighbour, starting from an arrangement that the learned potential had searched for. This is that scan's highest point.", "scan's_lengths_ang": [1.9, 2.04, 2.2, 2.37, 2.53], "scan's_B3LYP-D4_energies_above_a_minimum_with_the_bond_whole_kJ_per_mol": [9.8, 10.6, 13.9, 16.1, 16.4], "free_energy_at_25_C_kJ_per_mol": {"ωB97M-V": 47.8, "PBE0-D3(BJ)": 53.4, "r²SCAN-D4": 46.3, "LC-ωPBE-D3(BJ)": 55.8, "ωB97M-V in C-PCM": 49.8}, "energy_without_thermal_terms_by_ωB97M-V_kJ_per_mol": -30.0, "centre": "Si2", "centre's_charge": 1.71, "centre's_neighbours": [{"atoms": "Si2–N5", "group": "N(Si)(Si), which leaves", "length_ang": 1.755, "bond_order": 0.69, "charge": -1.33, "hydrogen_bonds_accepted": 0}, {"atoms": "Si2–N1", "group": "NH₂", "length_ang": 1.723, "bond_order": 0.81, "charge": -1.04, "hydrogen_bonds_accepted": 0, "angle_from_the_leaving_atom": 116}, {"atoms": "Si2–N3", "group": "NH₂", "length_ang": 1.745, "bond_order": 0.75, "charge": -1.0, "hydrogen_bonds_accepted": 1, "angle_from_the_leaving_atom": 116}, {"atoms": "Si2–N4", "group": "NH₂", "length_ang": 1.751, "bond_order": 0.75, "charge": -1.04, "hydrogen_bonds_accepted": 0, "angle_from_the_leaving_atom": 101}, {"atoms": "Si2–O8", "group": "O(N)", "length_ang": 2.531, "bond_order": 0.13, "charge": -0.64, "hydrogen_bonds_accepted": 2, "angle_from_the_leaving_atom": 79}]}, {"point": "intermediate 1", "what": "an adduct", "molecules": "Si₃H₁₄N₅O⁻ + 3 H₂O", "free_energy_at_25_C_kJ_per_mol": {"ωB97M-V": 37.0, "PBE0-D3(BJ)": 40.2, "r²SCAN-D4": 33.6, "LC-ωPBE-D3(BJ)": 43.5, "ωB97M-V in C-PCM": 37.8}, "energy_without_thermal_terms_by_ωB97M-V_kJ_per_mol": -51.0, "centre": "Si2", "centre's_charge": 1.67, "centre's_neighbours": [{"atoms": "Si2–N5", "group": "N(Si)(Si), which leaves", "length_ang": 1.802, "bond_order": 0.63, "charge": -1.32, "hydrogen_bonds_accepted": 0}, {"atoms": "Si2–N1", "group": "NH₂", "length_ang": 1.853, "bond_order": 0.6, "charge": -0.99, "hydrogen_bonds_accepted": 1, "angle_from_the_leaving_atom": 97}, {"atoms": "Si2–N3", "group": "NH₂", "length_ang": 1.739, "bond_order": 0.79, "charge": -1.03, "hydrogen_bonds_accepted": 0, "angle_from_the_leaving_atom": 116}, {"atoms": "Si2–N4", "group": "NH₂", "length_ang": 1.775, "bond_order": 0.7, "charge": -0.99, "hydrogen_bonds_accepted": 1, "angle_from_the_leaving_atom": 118}, {"atoms": "Si2–O8", "group": "O(N)", "length_ang": 1.897, "bond_order": 0.43, "charge": -0.64, "hydrogen_bonds_accepted": 1, "angle_from_the_leaving_atom": 89}]}, {"point": "saddle 1", "what": "Between the two ends of its descents, Si2–N5 breaks.", "unstable_mode_per_cm": "74i", "that_mode_mostly_changes": ["Si2–N5"], "free_energy_at_25_C_kJ_per_mol": {"ωB97M-V": 64.8, "PBE0-D3(BJ)": 67.3, "r²SCAN-D4": 60.9, "LC-ωPBE-D3(BJ)": 75.8, "ωB97M-V in C-PCM": 66.0}, "energy_without_thermal_terms_by_ωB97M-V_kJ_per_mol": -15.6, "centre": "Si2", "centre's_charge": 1.75, "centre's_neighbours": [{"atoms": "Si2–N5", "group": "N(Si)(Si), which leaves", "length_ang": 2.687, "bond_order": 0.14, "charge": -1.37, "hydrogen_bonds_accepted": 1}, {"atoms": "Si2–N1", "group": "NH₂", "length_ang": 1.753, "bond_order": 0.72, "charge": -0.99, "hydrogen_bonds_accepted": 1, "angle_from_the_leaving_atom": 83}, {"atoms": "Si2–N3", "group": "NH₂", "length_ang": 1.721, "bond_order": 0.81, "charge": -1.03, "hydrogen_bonds_accepted": 0, "angle_from_the_leaving_atom": 80}, {"atoms": "Si2–N4", "group": "NH₂", "length_ang": 1.722, "bond_order": 0.79, "charge": -1.04, "hydrogen_bonds_accepted": 0, "angle_from_the_leaving_atom": 80}, {"atoms": "Si2–O8", "group": "O(N)", "length_ang": 1.716, "bond_order": 0.63, "charge": -0.67, "hydrogen_bonds_accepted": 0, "angle_from_the_leaving_atom": 174}]}, {"point": "the products' complex", "molecules": "SiH₉N₄O₂⁻ + Si₂H₇N + 2 H₂O", "free_energy_at_25_C_kJ_per_mol": {"ωB97M-V": -9.7, "PBE0-D3(BJ)": -1.5, "r²SCAN-D4": -14.3, "LC-ωPBE-D3(BJ)": -2.1, "ωB97M-V in C-PCM": -3.1}, "energy_without_thermal_terms_by_ωB97M-V_kJ_per_mol": -81.8, "centre": "Si2", "centre's_charge": 1.71, "centre's_neighbours": [{"atoms": "Si2–N5", "group": "NH(Si)(Si), which leaves", "length_ang": 3.715, "bond_order": 0, "charge": -1.21, "hydrogen_bonds_accepted": 0}, {"atoms": "Si2–N1", "group": "NH₂", "length_ang": 1.745, "bond_order": 0.76, "charge": -1.05, "hydrogen_bonds_accepted": 0}, {"atoms": "Si2–N3", "group": "NH₃", "length_ang": 2.199, "bond_order": 0.29, "charge": -0.77, "hydrogen_bonds_accepted": 0}, {"atoms": "Si2–N4", "group": "NH₂", "length_ang": 1.749, "bond_order": 0.76, "charge": -1.05, "hydrogen_bonds_accepted": 0}, {"atoms": "Si2–O8", "group": "O(N)", "length_ang": 1.78, "bond_order": 0.55, "charge": -0.69, "hydrogen_bonds_accepted": 0}, {"atoms": "Si2–O12", "group": "O", "length_ang": 1.628, "bond_order": 0.82, "charge": -1.05, "hydrogen_bonds_accepted": 3}]}], "barrier": {"at_25_C_kJ_per_mol": {"ωB97M-V": 64.8, "PBE0-D3(BJ)": 67.3, "r²SCAN-D4": 60.9, "LC-ωPBE-D3(BJ)": 75.8, "ωB97M-V in C-PCM": 66.0}, "range_over_the_methods_kJ_per_mol": 14.9, "that_range_as_percent_of_ωB97M-V's_barrier": 23, "by_ωB97M-V_it_runs": "from the separate reactants to saddle 1", "its_parts_by_ωB97M-V_kJ_per_mol": {"energy_in_a_vacuum": -70.8, "the_continuum": 55.2, "zero_point_energy": 17.8, "thermal_enthalpy": -5.3, "minus_T_times_entropy": 68.0}, "the_same_rise_by_the_structures'_B3LYP-D4_kJ_per_mol": 77.5}, "rates": [{"celsius": 25, "barrier_by_ωB97M-V_kJ_per_mol": 64.8, "log10_of_the_rate_per_second_with_1_mol_per_L_of_etchant": {"ωB97M-V": 1.4, "PBE0-D3(BJ)": 1.0, "r²SCAN-D4": 2.1, "LC-ωPBE-D3(BJ)": -0.5, "ωB97M-V in C-PCM": 1.2}, "log10_of_the_dilute_rate_constant_from_the_separate_reactants_by_ωB97M-V_L_per_mol_s": 1.4}, {"celsius": 80, "barrier_by_ωB97M-V_kJ_per_mol": 77.0, "log10_of_the_rate_per_second_with_1_mol_per_L_of_etchant": {"ωB97M-V": 1.5, "PBE0-D3(BJ)": 1.1, "r²SCAN-D4": 2.1, "LC-ωPBE-D3(BJ)": -0.2, "ωB97M-V in C-PCM": 1.3}}], "other_minima": [{"point": "intermediate 2", "what": "an adduct", "molecules": "Si₃H₁₅N₅O + OH⁻ + 2 H₂O", "free_energy_at_25_C_kJ_per_mol": {"ωB97M-V": 27.3, "PBE0-D3(BJ)": 29.3, "r²SCAN-D4": 24.5, "LC-ωPBE-D3(BJ)": 29.0, "ωB97M-V in C-PCM": 31.7}, "energy_without_thermal_terms_by_ωB97M-V_kJ_per_mol": -53.2, "centre": "Si2", "centre's_charge": 1.69, "centre's_neighbours": [{"atoms": "Si2–N5", "group": "N(Si)(Si), which leaves", "length_ang": 1.791, "bond_order": 0.62, "charge": -1.33, "hydrogen_bonds_accepted": 0}, {"atoms": "Si2–N1", "group": "NH₃", "length_ang": 2.045, "bond_order": 0.39, "charge": -0.78, "hydrogen_bonds_accepted": 0, "angle_from_the_leaving_atom": 90}, {"atoms": "Si2–N3", "group": "NH₂", "length_ang": 1.747, "bond_order": 0.75, "charge": -1.0, "hydrogen_bonds_accepted": 1, "angle_from_the_leaving_atom": 114}, {"atoms": "Si2–N4", "group": "NH₂", "length_ang": 1.722, "bond_order": 0.82, "charge": -1.02, "hydrogen_bonds_accepted": 0, "angle_from_the_leaving_atom": 115}, {"atoms": "Si2–O8", "group": "O(N)", "length_ang": 1.772, "bond_order": 0.55, "charge": -0.69, "hydrogen_bonds_accepted": 0, "angle_from_the_leaving_atom": 97}]}], "ways_into_side_wells": [{"from": "the reactants' complex", "to": "an adduct", "point": "saddle 2", "what": "Between the two ends of its descents, Si2–O12 forms.", "unstable_mode_per_cm": "144i", "that_mode_mostly_changes": ["Si2–O12"], "free_energy_at_25_C_kJ_per_mol": {"ωB97M-V": 69.1, "PBE0-D3(BJ)": 72.0, "r²SCAN-D4": 67.8, "LC-ωPBE-D3(BJ)": 73.6, "ωB97M-V in C-PCM": 71.7}, "energy_without_thermal_terms_by_ωB97M-V_kJ_per_mol": -0.8, "centre": "Si2", "centre's_charge": 1.7, "centre's_neighbours": [{"atoms": "Si2–N5", "group": "N(Si)(Si), which leaves", "length_ang": 1.761, "bond_order": 0.66, "charge": -1.33, "hydrogen_bonds_accepted": 0}, {"atoms": "Si2–N1", "group": "NH₂", "length_ang": 1.717, "bond_order": 0.83, "charge": -1.03, "hydrogen_bonds_accepted": 0, "angle_from_the_leaving_atom": 120}, {"atoms": "Si2–N3", "group": "NH₂", "length_ang": 1.785, "bond_order": 0.68, "charge": -1.0, "hydrogen_bonds_accepted": 1, "angle_from_the_leaving_atom": 100}, {"atoms": "Si2–N4", "group": "NH₂", "length_ang": 1.725, "bond_order": 0.79, "charge": -1.03, "hydrogen_bonds_accepted": 0, "angle_from_the_leaving_atom": 108}, {"atoms": "Si2–O12", "group": "OH", "length_ang": 2.485, "bond_order": 0.17, "charge": -0.92, "hydrogen_bonds_accepted": 2, "angle_from_the_leaving_atom": 84}]}, {"from": "an adduct", "to": "an adduct", "point": "saddle 3", "what": "Between the two ends of its descents, H29 moves from O11 to N1 and H32 moves from O12 to O11.", "unstable_mode_per_cm": "1058i", "that_mode_mostly_changes": ["N1–H29", "O11–H29"], "free_energy_at_25_C_kJ_per_mol": {"ωB97M-V": 70.0, "PBE0-D3(BJ)": 59.0, "r²SCAN-D4": 52.8, "LC-ωPBE-D3(BJ)": 65.0, "ωB97M-V in C-PCM": 82.4}, "energy_without_thermal_terms_by_ωB97M-V_kJ_per_mol": -8.8, "centre": "Si2", "centre's_charge": 1.71, "centre's_neighbours": [{"atoms": "Si2–N5", "group": "N(Si)(Si), which leaves", "length_ang": 1.787, "bond_order": 0.62, "charge": -1.34, "hydrogen_bonds_accepted": 0}, {"atoms": "Si2–N1", "group": "NH₂", "length_ang": 1.901, "bond_order": 0.54, "charge": -0.89, "hydrogen_bonds_accepted": 1, "angle_from_the_leaving_atom": 93}, {"atoms": "Si2–N3", "group": "NH₃", "length_ang": 1.996, "bond_order": 0.44, "charge": -0.78, "hydrogen_bonds_accepted": 0, "angle_from_the_leaving_atom": 91}, {"atoms": "Si2–N4", "group": "NH₂", "length_ang": 1.719, "bond_order": 0.84, "charge": -1.02, "hydrogen_bonds_accepted": 0, "angle_from_the_leaving_atom": 118}, {"atoms": "Si2–O12", "group": "OH", "length_ang": 1.687, "bond_order": 0.69, "charge": -0.9, "hydrogen_bonds_accepted": 1, "angle_from_the_leaving_atom": 112}], "other_changing_bonds": [{"atoms": "N1–H29", "length_ang": 1.299, "bond_order": 0.44}, {"atoms": "O11–H29", "length_ang": 1.215, "bond_order": 0.43}]}, {"from": "intermediate 1", "to": "intermediate 2", "point": "saddle 4", "what": "Between the two ends of its descents, H32 moves from O12 to N4.", "unstable_mode_per_cm": "1043i", "that_mode_mostly_changes": ["N4–H32", "O12–H32"], "free_energy_at_25_C_kJ_per_mol": {"ωB97M-V": 43.3, "PBE0-D3(BJ)": 41.0, "r²SCAN-D4": 32.2, "LC-ωPBE-D3(BJ)": 43.7, "ωB97M-V in C-PCM": 45.8}, "energy_without_thermal_terms_by_ωB97M-V_kJ_per_mol": -35.1, "centre": "Si2", "centre's_charge": 1.67, "centre's_neighbours": [{"atoms": "Si2–N5", "group": "N(Si)(Si), which leaves", "length_ang": 1.8, "bond_order": 0.62, "charge": -1.33, "hydrogen_bonds_accepted": 0}, {"atoms": "Si2–N1", "group": "NH₂", "length_ang": 1.763, "bond_order": 0.73, "charge": -0.99, "hydrogen_bonds_accepted": 1, "angle_from_the_leaving_atom": 113}, {"atoms": "Si2–N3", "group": "NH₂", "length_ang": 1.736, "bond_order": 0.8, "charge": -1.01, "hydrogen_bonds_accepted": 0, "angle_from_the_leaving_atom": 114}, {"atoms": "Si2–N4", "group": "NH₂", "length_ang": 1.906, "bond_order": 0.52, "charge": -0.89, "hydrogen_bonds_accepted": 1, "angle_from_the_leaving_atom": 96}, {"atoms": "Si2–O8", "group": "O(N)", "length_ang": 1.835, "bond_order": 0.48, "charge": -0.65, "hydrogen_bonds_accepted": 1, "angle_from_the_leaving_atom": 94}], "other_changing_bonds": [{"atoms": "N4–H32", "length_ang": 1.32, "bond_order": 0.43}, {"atoms": "O12–H32", "length_ang": 1.207, "bond_order": 0.45}]}], "net_reaction": {"about": "That bond's reaction with the neutral reagent, between separate molecules in the continuum with no explicit water, each at 1 mol/L but for water, which is pure. Against eight measured equilibria, ωB97M-V's net reactions are 28 kJ/mol (109%) too favourable for the four in which HF replaces a borate's OH, and 6 (47%) off on average for the rest.", "smiles": "NO + N[Si](N)(N)N([SiH3])[SiH3] >> NO[Si](N)(N)N + [SiH3]N[SiH3]", "free_energy_at_25_C_kJ_per_mol": {"ωB97M-V": -27.6, "PBE0-D3(BJ)": -22.2, "r²SCAN-D4": -30.2, "LC-ωPBE-D3(BJ)": -20.0, "CCSD(T)": -27.6, "ωB97M-V in C-PCM": -28.0}, "energy_without_thermal_terms_by_ωB97M-V_kJ_per_mol": -12.0}, "other_saddles_or_held_points": {"about": "These are the structures' own B3LYP-D4 energies, with no thermal terms, above the reactants' complex. None is on the paths above.", "list": [{"between": ["an adduct", "a side reaction's product"], "is_a_saddle": true, "energy_kJ_per_mol": 0.8, "changing_bonds_ang": ["N–Si 2.49", "N–H 1.13", "O–H 1.46"]}, {"between": ["an adduct", "a side reaction's product"], "is_a_saddle": true, "energy_kJ_per_mol": 5.9, "changing_bonds_ang": ["N–Si 2.15", "O–H 1.31", "O–H 1.13"]}, {"between": ["an adduct", "an adduct"], "is_a_saddle": true, "energy_kJ_per_mol": 21.7, "changing_bonds_ang": ["N–H 1.21", "O–H 1.32"]}, {"between": ["intermediate 1", "a side reaction's product"], "is_a_saddle": true, "energy_kJ_per_mol": 30.0, "changing_bonds_ang": ["Si–O 2.45", "Si–O 2.66"]}, {"between": ["an adduct", "an adduct"], "is_a_saddle": true, "energy_kJ_per_mol": 30.3, "changing_bonds_ang": ["N–H 1.24", "O–H 1.29"]}, {"between": ["the products' complex", "a side reaction's product"], "is_a_saddle": true, "energy_kJ_per_mol": 52.3, "changing_bonds_ang": ["Si–N 2.75", "Si–O 3.07"]}, {"between": ["the products' complex", "an adduct"], "is_a_saddle": true, "energy_kJ_per_mol": 59.8, "changing_bonds_ang": ["Si–N 2.69"]}, {"between": ["the reactants' complex", "a side reaction's product"], "is_a_saddle": true, "energy_kJ_per_mol": 64.3, "changing_bonds_ang": ["Si–O 2.24", "N–Si 2.94", "O–H 1.30", "O–H 1.14"]}, {"between": ["intermediate 2", "an adduct"], "is_a_saddle": true, "energy_kJ_per_mol": 70.3, "changing_bonds_ang": ["Si–O 2.29", "O–H 1.48", "O–H 1.04"]}, {"between": ["the products' complex", "an adduct"], "is_a_saddle": true, "energy_kJ_per_mol": 90.4, "changing_bonds_ang": ["Si–N 2.44"]}, {"between": ["the reactants' complex", "the products' complex"], "is_a_saddle": true, "energy_kJ_per_mol": 199.9, "changing_bonds_ang": ["Si–N 1.91", "Si–O 2.89"]}]}, "starts_in_the_search": 27767, "series": ["Si–N(SiH₃)₂, with NH₂ or OH on the centre, in which what changes is the number of OH groups on the centre", "Si–N(SiH₃)₂, with NH₂ or F on the centre, in which what changes is the number of F groups on the centre", "Si(NH₂)₃ bound to N, in which what changes is the group that leaves", "Si(NH₂)₃ bound to SiH₃ through a bridge, in which what changes is the bridge", "Si(NH₂)₃–N(SiH₃)₂ with each etchant"], "structures_ang": {"the separate cluster": ["N 1.807 -1.118 0.863", "Si 0.476 -0.040 0.820", "N 1.180 1.517 1.002", "N -0.638 -0.689 1.956", "N -0.447 0.081 -0.665", "Si -1.771 -1.019 -0.920", "Si 0.114 1.170 -1.901", "H 1.645 -2.122 0.871", "H 2.655 -0.896 0.346", "H 0.599 2.352 0.958", "H 1.931 1.647 1.678", "H -1.552 -0.261 2.090", "H -0.289 -1.055 2.839", "H -2.937 -0.713 -0.053", "H -2.219 -0.906 -2.331", "H -1.373 -2.428 -0.673", "H -0.627 0.890 -3.157", "H -0.118 2.595 -1.552", "H 1.563 0.993 -2.170"], "the reactants' complex": ["N -0.110 -2.057 -0.448", "Si 0.698 -0.674 0.209", "N 1.809 -0.217 -1.036", "N -0.291 0.667 0.541", "N 1.448 -1.079 1.741", "Si 2.047 0.222 2.727", "Si 1.592 -2.747 2.206", "O -1.694 2.198 -1.570", "N -2.747 1.268 -1.832", "O -2.326 3.688 0.425", "O -1.783 -1.173 -2.675", "O 0.470 1.576 -2.902", "H -0.854 -2.484 0.105", "H 0.451 -2.795 -0.876", "H 2.220 -0.973 -1.585", "H 2.554 0.425 -0.765", "H -0.744 1.205 -0.212", "H -0.835 0.701 1.400", "H 3.075 -0.299 3.663", "H 2.666 1.268 1.875", "H 0.981 0.866 3.539", "H 0.270 -3.379 2.453", "H 2.283 -3.549 1.164", "H 2.380 -2.824 3.461", "H -3.420 1.728 -2.458", "H -3.265 1.134 -0.954", "H -2.017 3.205 1.205", "H -2.066 3.094 -0.372", "H -1.199 -1.462 -1.937", "H -2.142 -0.280 -2.381", "H 0.929 0.938 -2.309", "H -0.379 1.808 -2.403"], "held point 1": ["N 0.116 -1.647 -1.070", "Si -0.068 -1.036 0.531", "N -1.594 -0.254 0.855", "N -0.210 -2.443 1.563", "N 1.355 -0.270 1.215", "Si 2.432 0.661 0.226", "Si 1.633 -0.427 2.915", "O 0.102 1.058 -0.882", "N -0.478 2.178 -0.212", "O -3.486 -1.073 -0.942", "O -1.892 0.597 -2.628", "O 1.268 1.981 -3.019", "H 0.415 -1.043 -1.828", "H 0.525 -2.574 -1.161", "H -1.551 0.758 0.672", "H -1.923 -0.400 1.810", "H 0.542 -3.129 1.537", "H -1.101 -2.937 1.566", "H 2.223 2.133 0.217", "H 2.634 0.118 -1.134", "H 3.775 0.521 0.881", "H 2.237 -1.724 3.322", "H 2.588 0.638 3.332", "H 0.391 -0.230 3.705", "H 0.283 2.652 0.289", "H -0.765 2.847 -0.936", "H -4.322 -0.669 -0.667", "H -2.817 -0.800 -0.234", "H -1.144 0.713 -1.976", "H -2.527 0.023 -2.153", "H 0.832 1.601 -2.183", "H 0.529 2.177 -3.613"], "intermediate 1": ["N -1.820 0.579 0.858", "Si -0.328 -0.084 -0.017", "N -0.960 0.440 -1.550", "N 0.738 0.856 1.046", "N -0.582 -1.824 0.375", "Si -1.289 -2.290 1.872", "Si -0.234 -2.995 -0.841", "O 1.204 -0.573 -1.024", "N 2.371 -0.971 -0.294", "O -1.811 3.300 0.399", "O 1.033 3.259 -0.189", "O 2.161 1.654 -2.267", "H -1.815 0.522 1.876", "H -2.706 0.176 0.550", "H -0.409 0.442 -2.400", "H -1.724 1.106 -1.591", "H 0.383 1.063 1.978", "H 1.668 0.440 1.124", "H -0.901 -3.691 2.195", "H -2.779 -2.248 1.901", "H -0.809 -1.432 2.987", "H -0.673 -2.583 -2.197", "H 1.191 -3.421 -0.933", "H -0.992 -4.238 -0.513", "H 2.427 -1.991 -0.382", "H 3.161 -0.617 -0.842", "H -1.845 2.303 0.566", "H -0.874 3.459 0.173", "H 0.964 2.375 0.314", "H 1.618 3.815 0.345", "H 1.853 2.346 -1.647", "H 1.780 0.825 -1.875"], "saddle 1": ["N -0.520 -0.100 1.430", "Si 0.208 -1.157 0.235", "N 1.775 -1.767 0.601", "N -0.280 -0.844 -1.386", "N 1.691 1.020 -0.296", "Si 2.432 0.882 -1.809", "Si 2.473 1.680 1.045", "O -0.590 -2.640 0.565", "N -2.011 -2.706 0.410", "O -0.436 2.777 -0.790", "O -3.767 -0.843 -0.825", "O -2.589 1.365 0.422", "H 0.042 0.701 1.713", "H -0.785 -0.600 2.281", "H 2.589 -1.255 0.278", "H 1.914 -2.771 0.504", "H -0.326 0.119 -1.705", "H -1.115 -1.342 -1.690", "H 3.559 1.854 -2.016", "H 3.042 -0.457 -2.093", "H 1.492 1.133 -2.942", "H 3.137 3.002 0.797", "H 1.509 1.929 2.162", "H 3.550 0.831 1.655", "H -2.386 -2.798 1.360", "H -2.179 -3.616 -0.031", "H 0.306 2.133 -0.595", "H -1.232 2.364 -0.396", "H -3.478 0.011 -0.437", "H -3.110 -1.483 -0.449", "H -1.874 0.783 0.841", "H -3.042 1.794 1.163"], "the products' complex": ["N 0.650 2.157 0.972", "Si -0.801 1.421 0.341", "N -0.524 -0.011 1.986", "N -2.321 1.743 1.145", "N 1.517 -1.450 -0.081", "Si 3.012 -0.606 -0.015", "Si 1.182 -3.129 0.065", "O -0.967 2.759 -0.821", "N -1.916 2.590 -1.878", "O -2.282 -1.863 -0.465", "O 0.496 0.353 -2.987", "O -0.705 0.164 -0.689", "H 1.161 2.782 0.353", "H 1.296 1.645 1.563", "H -1.290 -0.688 2.016", "H -0.463 0.414 2.914", "H -2.816 1.012 1.649", "H -2.991 2.356 0.688", "H 4.127 -1.580 -0.140", "H 3.215 0.141 1.258", "H 3.107 0.386 -1.119", "H 0.628 -3.715 -1.186", "H 0.191 -3.406 1.141", "H 2.443 -3.839 0.396", "H -1.835 1.611 -2.178", "H -2.849 2.657 -1.457", "H -2.090 -2.264 0.395", "H -1.660 -1.054 -0.523", "H 0.689 -0.851 -0.320", "H 0.037 0.310 -2.081", "H 0.330 -0.555 1.839", "H 1.429 0.509 -2.782"], "intermediate 2": ["N -1.384 -0.020 -0.465", "Si 0.591 -0.045 0.062", "N 0.756 -1.412 -1.012", "N 0.028 0.018 1.688", "N 0.816 1.547 -0.729", "Si 0.828 2.929 0.304", "Si 0.959 1.645 -2.444", "O 2.240 -0.204 0.692", "N 3.292 -0.162 -0.279", "O -2.775 -2.195 0.763", "O -0.542 -3.566 0.430", "O -3.068 -0.357 2.545", "H -1.838 0.821 -0.101", "H -1.523 0.002 -1.477", "H 0.161 -1.513 -1.831", "H 1.720 -1.641 -1.255", "H 0.675 -0.080 2.463", "H -0.942 -0.071 1.979", "H 1.211 4.128 -0.487", "H 1.799 2.795 1.420", "H -0.503 3.207 0.911", "H 2.221 1.060 -2.968", "H -0.154 0.927 -3.124", "H 0.910 3.067 -2.871", "H 4.121 -0.467 0.237", "H 3.455 0.832 -0.480", "H -1.921 -0.839 -0.094", "H -3.586 -2.510 0.340", "H -0.006 -2.886 -0.045", "H -1.427 -3.100 0.561", "H -3.114 -0.793 3.407", "H -3.000 -1.119 1.861"], "saddle 2": ["N 0.428 1.540 0.563", "Si 0.725 -0.101 0.969", "N 2.493 0.015 1.182", "N 0.210 -0.797 2.461", "N 0.633 -1.340 -0.279", "Si 0.206 -2.939 0.225", "Si 1.010 -1.051 -1.939", "O -2.197 0.691 -1.684", "N -2.919 1.923 -1.603", "O 3.855 1.370 -0.800", "O -3.233 2.092 1.219", "O -1.747 -0.021 0.724", "H 1.178 2.078 0.138", "H -0.485 1.843 0.244", "H -2.097 -0.914 0.834", "H 2.785 0.564 1.993", "H -0.757 -0.726 2.761", "H 0.857 -0.807 3.245", "H 1.157 -3.530 1.201", "H 0.247 -3.796 -0.997", "H -1.164 -3.045 0.786", "H 1.255 0.393 -2.163", "H 2.231 -1.789 -2.371", "H -0.086 -1.489 -2.843", "H -3.757 1.799 -2.180", "H -2.351 2.621 -2.094", "H 3.334 0.863 -0.103", "H 3.212 1.546 -1.503", "H -3.263 2.262 0.247", "H -2.693 1.242 1.209", "H 2.953 -0.893 1.260", "H -2.019 0.395 -0.703"], "saddle 3": ["N 1.195 -0.427 -1.816", "Si 0.092 0.040 -0.339", "N -1.063 0.395 1.249", "N -1.337 -0.490 -1.133", "N 0.527 1.771 -0.437", "Si -0.451 2.775 -1.444", "Si 1.854 2.351 0.502", "O -3.148 -1.314 1.411", "N -2.644 -2.649 1.293", "O -0.133 -2.759 2.344", "O 3.297 -1.296 -0.774", "O 1.081 -0.804 0.735", "H 0.840 -1.219 -2.357", "H 1.313 0.339 -2.481", "H -1.531 1.300 1.159", "H -1.847 -0.325 1.387", "H -2.214 -0.650 -0.641", "H -1.338 -0.872 -2.073", "H 0.106 4.151 -1.463", "H -1.857 2.858 -0.960", "H -0.500 2.274 -2.843", "H 1.635 2.162 1.962", "H 3.125 1.657 0.163", "H 2.039 3.802 0.252", "H -3.320 -3.281 1.738", "H -2.667 -2.911 0.299", "H -1.069 -2.755 1.953", "H 0.345 -2.088 1.811", "H 2.350 -0.821 -1.369", "H 3.892 -0.557 -0.578", "H -0.513 0.445 2.108", "H 1.941 -1.101 0.343"], "saddle 4": ["N 0.584 -1.512 -0.112", "Si -0.058 0.123 0.030", "N 0.662 1.656 0.415", "N -0.305 -0.162 1.899", "N -1.806 0.230 -0.387", "Si -2.751 -1.206 -0.436", "Si -2.463 1.809 -0.592", "O 0.509 0.478 -1.678", "N 0.035 -0.402 -2.705", "O 3.243 0.351 -1.570", "O 3.178 -1.136 0.908", "O 1.898 -0.226 3.135", "H 0.253 -2.237 0.521", "H 0.618 -1.873 -1.066", "H 1.140 2.218 -0.280", "H 0.926 1.912 1.360", "H -0.809 -1.025 2.109", "H 2.255 0.404 -1.646", "H -2.440 -2.076 -1.604", "H -4.195 -0.861 -0.512", "H -2.550 -2.046 0.776", "H -2.495 2.600 0.670", "H -3.868 1.697 -1.069", "H -1.716 2.615 -1.592", "H 0.509 -0.081 -3.553", "H -0.952 -0.160 -2.845", "H -0.875 0.583 2.308", "H 3.379 -0.069 -0.695", "H 2.308 -1.365 0.478", "H 2.861 -0.738 1.763", "H 2.085 0.684 3.409", "H 0.839 -0.185 2.559"]}, "run_times": ["search by a learned potential (OrbMol-v2) plus a model of solvation, 3 runs (32 atoms): 876 to 1,588 s each on 32 vCPUs (AMD EPYC, Intel Xeon).", "convergence of saddles, with the descents to their ends, by B3LYP-D4 in C-PCM water, in PySCF, 45 runs (32 atoms): 75 to 2,944 s each on 16 vCPUs (AMD EPYC, Intel Xeon).", "relaxation of the lowest candidates by B3LYP-D4 in C-PCM water, in PySCF, 9 runs (32 atoms): 332 to 690 s each on 16 vCPUs (AMD EPYC, Intel Xeon).", "vibrations by B3LYP-D4 in C-PCM water, in PySCF, 11 runs (32 atoms): 786 to 1,347 s each on 32 vCPUs (AMD EPYC, Intel Xeon).", "def2-TZVPD single points in PySCF, in four functionals in SMD water, and in ωB97M-V also in C-PCM and a vacuum, 12 runs (32 atoms): 630 to 1,205 s each on 8 vCPUs (AMD EPYC, Intel Xeon).", "search by a learned potential (OrbMol-v2) plus a model of solvation, 6 runs (5 to 32 atoms): 11 to 1,056 s each on 16 vCPUs (AMD EPYC).", "relaxed scan of a bond by B3LYP-D4 in C-PCM water, in PySCF (32 atoms): 389 s on 16 vCPUs (AMD EPYC).", "relaxation of the lowest candidates by B3LYP-D4 in C-PCM water, in PySCF (19 atoms): 196 s on 8 vCPUs (AMD EPYC).", "vibrations by B3LYP-D4 in C-PCM water, in PySCF (19 atoms): 234 s on 16 vCPUs (AMD EPYC).", "relaxation of the lowest candidates by B3LYP-D4 in C-PCM water, in PySCF, 6 runs (5 to 14 atoms): 19 to 211 s each on 4 vCPUs (AMD EPYC).", "vibrations by B3LYP-D4 in C-PCM water, in PySCF, 6 runs (5 to 14 atoms): 11 to 307 s each on 4 vCPUs (AMD EPYC).", "def2-TZVPD single points in PySCF, in four functionals in SMD water, and in ωB97M-V also in C-PCM and a vacuum, 7 runs (5 to 19 atoms): 28 to 182 s each on 4 vCPUs (AMD EPYC).", "search by a learned potential (OrbMol-v2) plus a model of solvation, 2 runs (5 to 10 atoms): 72 to 133 s each on 4 vCPUs (AMD EPYC)."]}